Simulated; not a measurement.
{"formula": "Y2Ta4Al3C3", "space_group": "C2/c", "property": "orbital make-up of the electronic states", "method": {"name": "r²SCAN, with Löwdin's projections of the states", "program": "our DFT code", "known_error": "In our tests on 61 crystals, our DFT code and VASP agreed within 0.05 eV on a centre and 1 point on a share nine times in ten, but another choice of orbitals often changes a share by 10 to 60% of itself, and typically moves a centre by 0.1 eV, or by 0.3 for an early metal's d and 0.7 for a metal's p."}, "notes": ["Our DFT code projects the states on free atoms' orbitals, made orthogonal by Löwdin's method, and our own script averages over energy, so counts and shares are approximate.", "A shell's centre is the mean energy of the middle 80% of its filled states, over all its element's atoms, and its marks are the means around their 10% and 90% points. Its count includes its share of the bonds, so a formally empty shell has one too.", "Energies are from the Fermi level, and states are counted down to −17 eV. A shell may have gaps between its marks, so its centre is a mean and needn't be a level. Weight in a distant band can pull a mark far out, and the centre too.", "Densities of states are of both spins, and are converged to about 5%, except beside narrow peaks and in dips. Those at the Fermi level are averaged over about 0.1 eV, so beside a steep edge they take in its tail.", "The rest of the states lies in shells that aren't named, such as most elements' outer s, or in no orbital, as between the atoms. Most metals' empty p shells aren't projected on, so their neighbours' counts and shares take in part of that weight.", "The d shell of Y is wide enough to take in part of the neighbours' states, so its weight in the filled states and at the Fermi level can be too high.", "These states are calculated without spin–orbit coupling, which would split Ta 5d."], "caution": "The crystal's structure or ground state is in some doubt; see the notes after the results.", "structure": {"cell": {"a": 9.733, "b": 5.607, "c": 14.44, "beta": 103.37}, "sites": [["Y", "8f", 0.0406, 0.0803, 0.8846], ["Ta", "8f", 0.1106, 0.4042, 0.0791], ["Ta", "8f", 0.2295, 0.4222, 0.4209], ["Al", "4e", 0, 0.425, 0.25], ["Al", "8f", 0.2463, 0.1599, 0.2518], ["C", "4c", 0.25, 0.25, 0], ["C", "8f", 0.0868, 0.2611, 0.4998]], "relaxed_in": "r²SCAN", "starting_structure": "a calculated one from the Open Quantum Materials Database"}, "values": {"filled_shells": {"Y 4d": {"electrons_per_atom": 2.1, "centre_eV": -2.75, "lower_mark_eV": null, "upper_mark_eV": -0.4}, "Ta 5d": {"electrons_per_atom": 3.8, "centre_eV": -3.2, "lower_mark_eV": null, "upper_mark_eV": -0.7}, "Al 3p": {"electrons_per_atom": 2.4, "centre_eV": -3.09, "lower_mark_eV": -6.8, "upper_mark_eV": -1.1}, "C 2p": {"electrons_per_atom": 3.2, "centre_eV": -4.18, "lower_mark_eV": -5.8, "upper_mark_eV": -2.5}}, "states_at_the_fermi_level_per_eV_per_atom": 0.43, "mean_states_per_eV_per_atom_in_ranges_from_the_fermi_level": {"−1.5 to 0 eV": 0.37, "−0.3 to 0 eV": 0.37, "0 to 0.3 eV": 0.48, "0 to 1.5 eV": 0.44}, "shares_at_the_fermi_level_percent": {"Ta 5d": 54, "Y 4d": 22, "Al 3p": 9, "C 2p": 5, "the rest": 9}, "states_at_the_fermi_level_per_eV_per_atom_of_its_element": {"Y 4d": 0.57, "Ta 5d": 0.69, "Al 3p": 0.16, "C 2p": 0.088}}, "ground_state": {"method": "r²SCAN", "program": "our DFT code", "energy_above_hull_meV_per_atom": 0, "magnetic_order": "ferromagnetic", "kind_of_order_is_decided_in_this_method": false}, "notes_on_the_results": {"notes": ["Part of Y 4d lies far down, among the s bands, which pull its lower mark down to −8.1 eV, so that isn't given as a value.", "Part of Ta 5d lies far down, among the s bands, which pull its lower mark down to −7.8 eV, so that isn't given as a value.", "Within 1.5 eV of the Fermi level the density of states, per eV and atom and averaged over about 0.1 eV, is highest (0.59) at the lower end of that range. Within 1.5 eV of the Fermi level it is lowest (0.32) at −0.55 eV.", "The remaining notes are on the crystal's structure and ground state.", "The magnetic order is undecided, since a rougher run with opposed spins, which are slight within the atomic spheres, ended near or below parallel spins and wasn't followed up. DFT often gives a metal weak moments that the real one lacks, so this one's may not be real."]}, "run_times": {"this_property": ["Our DFT code, r²SCAN single point with density of states (24 atoms, 8×8×8 k-mesh, 14×14×14 k-mesh for the density of states, spin-polarised): 10 min on 16 vCPUs (AMD EPYC)."]}}